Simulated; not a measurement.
{"fragment": "CHCCHCC", "formula": "C5H2", "covered_by": "Al*, 13 in the cell, or 14.3 a nm²", "face": "CoAl(110)", "about": "Part of a network of reactions for the thermal atomic layer deposition of CoAl on itself. The slab was cut from the crystal at rev-vdW-DF2's lattice (a = 2.839 Å), and is 6.2 Å thick, with its lowest 50% of atoms held and Al and Co outermost. It's the face that NiAl and RhAl have lowest in rev-vdW-DF2, and its surface energy is 5% above that of CoAl's own lowest, (210), at the middle of the film's range of chemical potentials. In rev-vdW-DF2's tests of this slab with Cl, CO and an adatom, a finer k-mesh than the energies' moved an energy of adsorption by up to 0.02 eV (0.8%), a wider cell (where the site was the same) by 0.006 eV (0.3%), and more held layers by 0.04 eV (1.9%), where the percentages are of those energies' mean size. The clean slab has no moment in rev-vdW-DF2, but r²SCAN+rVV10 has a magnetic state that is 41 meV an atom lower, which isn't used.", "method": "Plane-wave PAW DFT in our DFT code. rev-vdW-DF2 made the structures and vibrations, from starts that learned potentials proposed, and r²SCAN+rVV10, optB88-vdW and RPBE are single points on those structures. optB88-vdW is close kin to rev-vdW-DF2, so their agreement shows little. RPBE has no dispersion, so it binds large fragments too weakly, to the slab and to each other. A star marks what is adsorbed. Energies are electronic, with no zero-point energy unless they say so. PET-MAD ran with D3 dispersion. The slab is Al32Co32, with its lowest 32 atoms held, in a cell of 0.91 nm² by 25 Å, with a dipole correction. Its k-mesh is 2×2 shifted for structures and 3×3 shifted for energies, which are extrapolated from a Gaussian smearing of 0.2 eV. Each energy had a search for lower electronic states. rev-vdW-DF2's also tested for a magnet, and the other methods have spin only where it found one. In a bond or a structure the slab's atoms are marked (s) and the layer's (l), and z is from the slab's highest atom under the layer alone. Atoms count as bonded within 1.22 times the sum of their covalent radii plus 0.1 Å, and hollows of different stacking aren't told apart. Wavenumbers are with the slab held still, so by the reduced mass the stretch of a bond to one of its atoms is too low, by up to about half where that atom is much the lighter. The layer is held still too, so the stretch of a heavy atom's bond to one of its light atoms can be several times too low. The layer serves as the surface. Its atoms stay near their places in the lowest arrangement found in which all touch the slab, and none of the slab's moves by over about 1.8 Å. Each energy is taken against that layer alone. Whatever the equation names is added to the whole layer. Whether such a layer would form, or last at a process's temperature, isn't tested here.", "the_layer_alone_in_rev-vdW-DF2": {"copies_by_their_bonds": {"Al to 2 Al and 2 Co": 8, "Al to 2 Al": 3, "no bond to the slab": 2}, "contacts_of_bonding_length_between_copies": {"Al–Al": 30}}, "known_errors": ["Against 9 binding energies of H, O and small molecules on Ru, Rh and Ir, derived from measurements, the mean absolute error was 0.33 eV (29% of the mean size) in rev-vdW-DF2, 0.49 (43%) in r²SCAN+rVV10, 0.33 (29%) in optB88-vdW and 0.29 (25%) in RPBE. In rev-vdW-DF2, all of them were too strong. RPBE's error is mostly that of NH₃ and two alkanes, which it binds too weakly or not at all. In rev-vdW-DF2, 7 differences between them of over 0.2 eV (0.61 on average) were 25% off, and 100% had the right sign. So rev-vdW-DF2 missed our pass mark (0.2 eV and 25%, with differences under 50% off and 85% right in sign). Trends between faces are barely tested. No measured case had a halogen, a precursor or a large ligand, or was on Mo or a compound.", "That check is of clean faces. Among spectators only two values were checked, water's binding among O on Ru and CO's barrier to burning among O on Rh (with 0.44 of a layer, against the measured 0.5), and the mean absolute error was 0.18 eV (20% of the mean size) in rev-vdW-DF2, 0.33 (37%) in r²SCAN+rVV10, 0.18 (21%) in optB88-vdW and 0.27 (30%) in RPBE. These are too few for a pass.", "A lower arrangement may exist. A fragment that is no step's reactant has seldom had such a start.", "Of 161 random states and tops on covered faces, a search twice as long from another seed found one lower by over 0.1 eV for 29 (18%), by 1.12 eV at most, and only a higher one for 25. It found one for 1 of the 2 that had none.", "In 14 random cases with no spin in the narrower cells, VASP's r²SCAN+rVV10 gave the saddles' heights over their two ends within 0.008 eV of this program's on average (1.0% of their mean size), and 0.04 eV at worst."], "search": "The learned potential PET-MAD relaxed 112 starts, and then 96 changes to the lowest. Another learned potential relaxed the lowest again, with more starts. DFT relaxed 5 of the proposed structures.", "reaction": "5 CH4(g) → CHCCHCC* + 9 H2(g)", "its_energy_eV": {"covered": {"rev-vdW-DF2": 7.29, "r²SCAN+rVV10": 8.1, "optB88-vdW": 7.09, "RPBE": 8.74, "range": "1.65 eV, 21% of their mean size (1.01 eV without RPBE)", "signs": "agree"}, "clean": {"rev-vdW-DF2": 5.97, "r²SCAN+rVV10": 6.44, "optB88-vdW": 6.1, "RPBE": 7.58}}, "rise_from_the_clean_face_eV": {"rev-vdW-DF2": 1.33, "r²SCAN+rVV10": 1.66, "optB88-vdW": 0.99, "RPBE": 1.16, "range": "0.67 eV, 52% of their mean size (0.67 eV without RPBE)", "signs": "agree"}, "in_rev-vdW-DF2": {"bonded": "C to 4 Al; C to 1 Al (×2); C to 2 Al", "bonded_on_the_clean_face": "C to 1 Al and 2 Co (×2); C to 1 Al and 1 Co (×2); C to 1 Al", "bonds_to_the_slab_Å": {"C1–Al(l)": [2.04, 2.06, 2.18, 2.36], "C2–Al(l)": [2.0], "C5–Al(l)": [1.99], "C6–Al(l)": [2.05, 2.08]}, "own_bonds_Å": {"C1–C2": 1.4, "C2–C3": 1.43, "C3–H4": 1.1, "C3–C5": 1.41, "C5–C6": 1.43, "C6–H7": 1.11}, "bader_charge_e": "not given, as its basins were doubtful", "work_function_eV": {"the_layer_alone": 4.09, "with_it": 4.2}, "structure_Å": "C1 0.00 0.00 3.11; C2 -0.88 -0.07 4.19; C3 -1.94 0.82 4.55; H4 -2.41 0.71 5.54; C5 -2.56 1.53 3.51; C6 -3.84 2.18 3.56; H7 -4.23 2.41 4.57; Al(l) -1.32 -1.91 3.53; Al(l) 1.09 -1.38 2.04; Al(l) -1.49 1.04 1.91; Al(l) 1.66 1.03 2.50; Al(l) -5.32 1.12 2.55; Al(l) -4.47 3.44 2.08"}, "notes_on_the_results": {"doubts": ["CHCCHCC* moves an atom of the slab or the layer by 1.56 Å, so it doesn't simply lie on the face as that was cut."]}, "run_times": ["a search for a fragment's layers with the learned potential PET-MAD (84 atoms): 1,540 s on 16 vCPUs (AMD EPYC).", "anneals by molecular dynamics, and relaxations with a learned potential, and not DFT (77 atoms): 107 s on one shared H100.", "relaxations with a learned potential, and not DFT, 2 runs (77 to 84 atoms): 1 to 29 s each on one shared H100.", "rev-vdW-DF2 relaxation of a slab in our DFT code, 10 runs (77 to 84 atoms): 40 to 131 s each on 16 vCPUs (AMD EPYC, Intel Xeon).", "rev-vdW-DF2 single point on a slab in our DFT code, with a search for lower electronic states, 5 runs (77 to 84 atoms): 25 to 481 s each on 16 vCPUs (AMD EPYC).", "a search for a fragment's poses with the learned potential PET-MAD (84 atoms): 943 s on 16 vCPUs (AMD EPYC).", "r²SCAN+rVV10 single point on a slab in our DFT code, with a search for lower electronic states, 2 runs (77 to 84 atoms): 115 to 345 s each on 16 vCPUs (AMD EPYC, Intel Xeon).", "optB88-vdW single point on a slab in our DFT code, with a search for lower electronic states, 2 runs (77 to 84 atoms): 29 to 37 s each on 16 vCPUs (AMD EPYC).", "RPBE single point on a slab in our DFT code, with a search for lower electronic states, 2 runs (77 to 84 atoms): 24 to 29 s each on 16 vCPUs (AMD EPYC).", "rev-vdW-DF2 force constants of an adsorbate by finite differences in our DFT code, 2 runs (84 atoms): 453 to 556 s each on 16 vCPUs (Intel Xeon)."]}